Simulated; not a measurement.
{"formula": "Pr3SiN3Se2", "space_group": "R-3", "property": "band gap", "method": {"name": "HSE06, without phonons or spin–orbit coupling", "program": "our DFT code", "known_error": "In our tests on six semiconductors with 4f electrons in the core, HSE06's gap was narrower than the measured one, mostly an edge of absorption, by 0.35 eV on average and by up to 0.6."}, "notes": ["HSE06's band edges were sought on its k-mesh, at points where the ground state's bands lie at or near their edges, and where its own levels pointed to a narrower gap. So a place that symmetry doesn't fix is usually taken from those bands, and is only rough.", "Real 4f levels can lie within the gap, and absorb light below it.", "Coordinates of k are in the reciprocal axes of the conventional cell.", "The remaining notes are on the crystal's structure and ground state.", "Pr is calculated as trivalent, with its 4f electrons held in the core, so their moment and levels are left out. Its PAW file is pslibrary's, regenerated with an added f projector that was set by agreement with VASP."], "values": {"band_gap_eV": 2.98, "gap_type": "indirect, but nearly direct", "valence_top_at": "zone-boundary point k = (0.5, 0, 0.5)", "conduction_bottom_at": "near k = (0, 0, 0.27)", "least_direct_gap_eV": 3.0, "least_direct_gap_at": "near k = (0.17, −0.08, 0.25)"}, "structure": {"cell": {"a": 19.085, "c": 10.568}, "sites": [["Pr", "18f", 0.0132, 0.1481, 0.1112], ["Pr", "18f", 0.0185, 0.2524, 0.805], ["Pr", "18f", 0.0691, 0.8463, 0.5414], ["Si", "18f", 0.006, 0.0932, 0.7054], ["N", "18f", 0.0059, 0.0915, 0.325], ["N", "18f", 0.0083, 0.1196, 0.8679], ["N", "18f", 0.0196, 0.1778, 0.6254], ["Se", "18f", 0.0401, 0.2925, 0.2889], ["Se", "18f", 0.0407, 0.5408, 0.6656]], "relaxed_in": "r²SCAN", "starting_structure": "a measured one from the Crystallography Open Database"}, "ground_state": {"method": "r²SCAN", "program": "our DFT code", "energy_above_hull_meV_per_atom": 0, "band_gap_eV": 2.38, "magnetic_order_without_4f_moments": "none"}, "notes_on_the_results": {"notes": ["At their nearest, the two edges' k-points lie 0.23 Å⁻¹ apart."]}, "run_times": {"this_property": ["Our DFT code, HSE06 single point with band energies (54 atoms, 2×2×2 k-mesh, bands at 2 k-points): 9.3 min on 32 vCPUs (AMD EPYC)."]}}